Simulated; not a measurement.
{"formula": "Co3O3(PO4)", "space_group": "R3m", "property": "relaxed structure and formation energy", "method": {"name": "r²SCAN+U (U = 2.3 eV on Co)", "program": "dft", "known_error": "On oxides and halides with a U in our tests, it missed measured formation enthalpies by 0.03 eV per atom and volumes by 1% on average. Its competing phases and elements may have used any of our builds. Put on one zero, their energies agreed within 0.13 meV per atom in nine of ten, but about one magnetic run in fifty ended in another state."}, "notes": ["A learned potential took the relaxation's first steps, and DFT finished it. No distortion of lower symmetry was looked for, except any that an order of spins or orbitals brings, so the crystal may be unstable against one.", "The hull is built from a list of measured and predicted phases of these elements, in the same method. Most of those were relaxed by a learned potential and then loosely by DFT, which in a few left the potential's cell as it was.", "The energies of the metals with a U, and of O₂, F₂ and Cl₂, each have a shift that is fitted to measured formation enthalpies.", "A label such as O1 counts that element's sites, in the structure's order.", "The formation energy is relative to Co's fitted energy, black P (measured enthalpies usually start from red P or else from white P, which lies higher) and O₂'s fitted energy.", "Our list of phases has no other structure of this formula, so none was compared.", "Its gap is called direct or indirect in the zone of the magnetic cell, which is twice as large as the crystal's primitive cell and folds its bands.", "In our tests on oxides, the gap in r²SCAN with a U missed measured ones by 0.5 eV on average, and was about as often too wide as too narrow.", "r²SCAN+U can choose the wrong magnetic order, or give one to a crystal that really has none."], "caution": "Some of these results are doubtful; see the notes after them.", "values": {"formation_energy_eV_per_atom": -1.553, "energy_above_hull_meV_per_atom": 69, "band_gap_eV": 1.58, "gap_is_direct": false, "least_direct_gap_eV": 1.64, "density_g_per_cm3": 4.34, "volume_Å3_per_atom": 11.13, "magnetic_order": "antiferromagnetic", "kind_of_order_is_decided_in_this_method": false, "net_moment_μB_per_formula_unit": 0.0, "dimensions_of_bonding": 3, "is_polar": true, "nearest_neighbours_Å": {"P–O": 1.52, "Co–O": 1.8}, "neighbours": {"Co": "5 O at 1.80 to 2.12 Å [distorted CoO₅ trigonal bipyramid]", "P": "4 O (3 at 1.52 and 1 at 1.59 Å)", "O1": "1 P at 1.59 Å and 3 Co at 2.12 Å", "O2": "3 Co (1 at 1.80 and 2 at 1.93 Å)", "O3": "1 P at 1.52 Å and 1 Co at 1.94 Å (P–O–Co 147°)"}, "shortest_distances_of_other_pairs_Å": {"Co–Co": 3.1}, "lowest_mixture_of_other_formulas": [{"formula": "Co3(PO4)2", "space_group": "P2_1/c", "share_of_atoms": 0.591, "formation_energy_eV_per_atom": -2.041, "structure_is_from": "the Materials Project"}, {"formula": "Co3O4", "space_group": "Fd-3m", "share_of_atoms": 0.318, "formation_energy_eV_per_atom": -1.309, "structure_is_from": "the Materials Project"}, {"formula": "O2", "share_of_atoms": 0.091}], "energy_above_that_mixture_meV_per_atom": 69}, "structure": {"cell": {"a": 7.869, "c": 6.85}, "sites": [["Co", "9b", 0.1313, 0.8687, 0], ["P", "3a", 0, 0, 0.6018], ["O", "3a", 0, 0, 0.8346], ["O", "9b", 0.2097, 0.7903, 0.7883], ["O", "9b", 0.2258, 0.7742, 0.211]], "relaxed_in": "r²SCAN+U (U = 2.3 eV on Co)", "before_relaxation": {"source": "a calculated one from the Open Quantum Materials Database", "space_group": "R3m", "cell": {"a": 7.925, "c": 6.843}, "sites": [["Co", "9b", 0.1312, 0.8688, 0], ["P", "3a", 0, 0, 0.5971], ["O", "3a", 0, 0, 0.8293], ["O", "9b", 0.2089, 0.7911, 0.7789], ["O", "9b", 0.2263, 0.7737, 0.2038]]}}, "notes_on_the_results": {"notes": ["Through its 5 O, Co shares edges with 2 Co, and corners with 4 Co (Co–O–Co 126°) and 2 P. Through its 4 O, P shares corners with 6 Co.", "Occupations of the d shells' natural orbitals, out of 1 for each spin, with U = 2.3 eV on Co: Co, majority 1.00, 0.99 × 4 and minority 1.00, 0.32, 0.29, 0.17, 0.15.", "The electrons with a U may settle in several states, and this is the lowest that a search found in this cell."]}, "run_times": {"relaxation_and_ground_state": ["The learned potential PET-OMat, first guess at the structure, which DFT may not use (11 atoms): 12 s on 4 vCPUs (Intel Xeon).", "r²SCAN+U single point, 14 runs: from 8 s (11 atoms, 100 k-points, light settings) to 30 s (11 atoms, 432 k-points, spin-polarised) on 4 vCPUs (AMD EPYC), summing to 3.8 min.", "r²SCAN+U single point, 7 runs (22 atoms, spin-polarised): from 9 s to 15 s (both of those: 56 k-points, light settings) on 16 vCPUs, summing to 84 s.", "r²SCAN+U search for the lowest filling of the orbitals, 3 runs (3×3×3 k-mesh, spin-polarised, light settings): from 32 s (22 atoms) to 50 s (11 atoms) on 4 vCPUs (AMD EPYC), summing to 2.2 min.", "r²SCAN+U relaxation, 3 runs (spin-polarised): from 13 s (11 atoms, 160 k-points, 6 steps) to 17 s (22 atoms, 50 k-points, 7 steps) on 16 vCPUs (AMD EPYC), summing to 43 s.", "r²SCAN+U relaxation (11 atoms, 160 k-points, 8 steps): 32 s on 4 vCPUs (AMD EPYC).", "r²SCAN+U single point with band energies, 2 runs (22 atoms, 175 k-points, spin-polarised): 22 s (bands at 50 k-points) and 25 s (bands at 23 k-points) on 16 vCPUs (AMD EPYC).", "Together these used 73 vCPU-minutes."]}}